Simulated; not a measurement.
{"material": "amorphous GeO₂", "defect": "interstitial C", "method": "These results are calculated by density functional theory, in the hybrid HSE06 unless a key names another functional. The film is modelled by 6 periodic cells, with no surface, which were chosen from 11 for a low energy and a wide gap. First the learned potential PET-MAD-S 1.6 quenched them from the melt at about 60 K/ps, with springs to keep hot anions from pairing. r²SCAN then aged each by keeping whichever of over 100 local disturbances lowered it, and r²SCAN+rVV10 relaxed it to zero stress. Plain r²SCAN then relaxed its atoms once more. Each site is a random hollow of a cell. The film only relaxes about the defect, and isn't melted or annealed with it, so an impurity that was there during growth may be bonded otherwise. The search can move the defect by a bond or more, and to another place at each charge. Our plane-wave PAW DFT code relaxed each charge at fixed volume and spin, first in r²SCAN (500 eV) from distorted starts and from the neighbouring charges' structures, and then in HSE06 (450 eV) from the best of those, at the k-point (¼, ¼, ¼), with Γ too for the band edges. Spin–orbit coupling and zero-point motion are left out. Charged cells have Kumagai and Oba's correction, and vertical levels that of Gake et al., both in our own code, with the film's dielectric constants from perturbation theory in r²SCAN, at Γ in one to three of its cells.", "known_error": "In our tests, mostly on vacancies, H and main-group guests in oxides and nitrides, a site's thermodynamic level in HSE06 moved by 0.05 eV in VASP at the same structures (root mean square), by 0.2 in a cell four times as large, and by 0.2 with 60% more starts, which moved a mean of six sites by 0.1. Most hardly moved, and a few by 1 eV or more. Those starts moved HSE06's vertical levels by 0.4 eV, and formation energies in both HSE06 and r²SCAN by 0.2, apart from two sites in Si₃N₄. Where we compared them, HSE06's gaps of such cells lay from about 1.5 eV under measured ones (SiO₂ and AlN) to about 1 over (Nb₂O₅), so whether a level near an edge is in a real film's gap isn't settled.", "check_against_measurements": "In HSE06, eleven vertical levels in amorphous oxides were 0.9 eV from measured absorption, photoemission and detrapping energies (root mean square), which misses our bar of 0.6, though an absorption also has the attraction that these leave out. The error in a change was 1.2 eV, against 2.1 for predicting none. HSE06's thermodynamic levels in two silicate glasses failed against redox potentials in melts: under 80% of pairs were in order, and changes were worse than predicting none. A melt compensates each charge and these cells don't, and the errors follow the defect's charge, by about 1 eV for each unit.", "definitions": "A level is the Fermi level at which two relaxed charges are equal in energy, whatever barrier lies between them. A vertical level keeps the atoms of its first charge, and has no attraction between electron and hole. Each method's edges are its own highest filled and lowest empty levels of the same cell with nothing added. They can be tail states, and they and the film's own traps can lie on the miscoordinated atoms that a fast quench leaves. U is the level at which a charge gains an electron less that at which it loses one. It is given only at sites where every carrier is on or beside the defect, and the spin on the C changes in both steps with no bond between anions made or broken, so its mean needn't be the difference of the mean levels. A carrier counts as spread if under about half of it lies in a sphere of 15 atoms' volume. So small a cell can't hold a shallow, hydrogen-like state. A state with no unpaired electron is spin-restricted. Each method has its own state of each charge, which is the lowest that it found, except that one with a spread carrier has to be 0.7 eV lower to count, and one with a carrier trapped elsewhere 0.5 eV. Charges that weren't tried can be lower, as the film itself can trap further carriers. A bond is any contact within 0.45 Å of the covalent radii's sum that no third atom bridges at over 80°. Formation energies have the Fermi level at the method's own valence edge, and exchange atoms with graphite. They leave out what the glass itself gained, where undoing the defect shows a gain. If the C held all the change, its formal valence would be the charge. An atom's spin or share is that in its Voronoi cell.", "charges_tried": ["+2", "+1", "0", "−1", "−2"], "charges_left_out_as_too_large_for_the_cell": ["+4", "+3", "−3", "−4"], "site": "3 of 6", "place_angstrom": [4.72, 10.96, 3.98], "the_host_cells_atoms_by_number_of_bonds_in_r2scan": {"Ge": {"4": 36}, "O": {"2": 72}}, "structure_before_relaxing_made_from_the_r2scan_host": {"lattice_angstrom": [[11.871, 0.337, -0.143], [0.337, 11.503, -0.163], [-0.143, -0.163, 11.832]], "positions_angstrom": {"Ge1": [6.49, 5.72, 2.57], "Ge2": [10.63, 5.95, 10.09], "Ge3": [8.64, 4.11, 6.23], "Ge4": [8.66, 0.97, 2.35], "Ge5": [1.53, 6.76, 9.7], "Ge6": [4.38, 7.47, 6.93], "Ge7": [0.75, 2.35, 8.6], "Ge8": [7.07, 1.89, 9.2], "Ge9": [2.0, 2.02, 1.75], "Ge10": [11.28, 3.76, 1.53], "Ge11": [10.43, 9.79, 6.23], "Ge12": [10.94, 9.11, 3.03], "Ge13": [4.74, 0.14, 9.96], "Ge14": [5.95, 2.52, 6.36], "Ge15": [2.96, 2.74, 10.77], "Ge16": [10.2, 1.43, 7.1], "Ge17": [7.87, 9.61, 2.32], "Ge18": [10.35, 2.69, 4.35], "Ge19": [2.46, -0.08, 8.07], "Ge20": [8.98, 5.79, 0.71], "Ge21": [9.36, 3.16, 10.89], "Ge22": [9.09, 7.11, 7.65], "Ge23": [11.99, 11.28, 1.02], "Ge24": [6.32, 7.17, 9.45], "Ge25": [1.17, 9.81, 10.39], "Ge26": [5.7, 9.36, 11.66], "Ge27": [5.48, 4.32, 10.56], "Ge28": [6.53, 2.87, 1.51], "Ge29": [1.08, 4.96, 7.02], "Ge30": [4.41, 2.28, 3.77], "Ge31": [5.75, 7.99, 4.33], "Ge32": [1.73, 9.08, 6.42], "Ge33": [0.99, 6.77, 4.46], "Ge34": [3.48, 6.62, 2.73], "Ge35": [3.84, 4.47, 5.81], "Ge36": [3.2, 8.12, 0.17], "O37": [11.49, 7.48, 3.33], "O38": [11.06, 1.67, 5.58], "O39": [2.1, 1.61, 7.77], "O40": [6.76, 9.13, 3.55], "O41": [5.52, 8.43, 6.01], "O42": [2.46, 7.19, 1.43], "O43": [9.08, 2.77, 7.31], "O44": [4.82, 8.44, 0.72], "O45": [2.28, 10.72, 6.39], "O46": [10.09, 0.27, 1.73], "O47": [4.38, 3.99, 4.21], "O48": [9.88, 4.24, 5.01], "O49": [7.93, 7.46, 8.9], "O50": [0.08, 3.75, 7.76], "O51": [7.67, 6.58, 1.54], "O52": [3.05, 7.05, 10.5], "O53": [8.33, 4.36, -0.11], "O54": [6.54, 6.42, 4.16], "O55": [0.44, 5.8, 10.69], "O56": [4.79, 3.66, 7.03], "O57": [0.74, 8.33, 9.57], "O58": [7.11, 3.57, 5.57], "O59": [8.68, 1.9, 9.9], "O60": [10.59, 2.71, 0.29], "O61": [4.82, 10.84, 11.33], "O62": [4.43, 10.92, 8.32], "O63": [7.86, 1.84, 1.06], "O64": [2.23, 5.81, 3.68], "O65": [4.19, 7.98, 3.56], "O66": [1.06, 0.57, 1.58], "O67": [0.29, 6.03, 5.89], "O68": [5.19, 6.67, 8.23], "O69": [9.32, 8.48, 6.59], "O70": [6.66, 1.46, 7.54], "O71": [6.44, 0.49, 10.02], "O72": [2.78, 1.84, 3.31], "O73": [0.3, 9.51, 2.17], "O74": [10.33, 5.21, 1.71], "O75": [7.35, 9.62, 0.65], "O76": [1.84, 11.0, 9.33], "O77": [2.95, 8.32, 7.47], "O78": [11.46, 2.91, 3.05], "O79": [10.56, 6.72, 8.52], "O80": [6.13, 5.95, 10.69], "O81": [3.72, 4.3, 10.41], "O82": [9.85, 11.31, 6.92], "O83": [3.98, 1.7, 9.82], "O84": [1.92, 5.91, 8.23], "O85": [11.67, 10.81, 11.13], "O86": [1.7, 8.34, 4.85], "O87": [10.59, 10.02, 4.5], "O88": [3.21, 2.17, 0.51], "O89": [3.9, 6.21, 5.83], "O90": [6.46, 3.53, 9.34], "O91": [1.13, 3.53, 1.41], "O92": [9.57, 6.65, 11.31], "O93": [7.99, 11.25, 2.85], "O94": [11.98, 9.39, 6.93], "O95": [5.69, 3.48, 0.15], "O96": [11.3, 1.53, 8.46], "O97": [8.88, 1.99, 3.73], "O98": [5.07, 1.51, 5.2], "O99": [4.82, 5.72, 2.0], "O100": [5.89, 8.75, 10.04], "O101": [9.41, 8.8, 2.23], "O102": [2.19, 4.01, 6.08], "O103": [1.3, 2.78, 10.2], "O104": [5.44, 1.89, 2.43], "O105": [2.25, 9.48, 11.74], "O106": [10.28, 4.25, 9.87], "O107": [7.13, 4.12, 2.59], "O108": [8.41, 5.7, 6.88], "C109": [4.72, 10.96, 3.98]}}, "gap_in_hse06_ev": 5.15, "gap_in_r2scan_ev": 3.84, "levels": [{"charges": "+2/+1", "above_valence_edge_in_hse06_ev": 3.16, "below_conduction_edge_in_hse06_ev": 1.99, "above_valence_edge_in_r2scan_ev": 2.17}, {"charges": "+1/0", "above_valence_edge_in_hse06_ev": 2.13, "below_conduction_edge_in_hse06_ev": 3.02, "above_valence_edge_in_r2scan_ev": 1.33}, {"charges": "0/−1", "above_valence_edge_in_hse06_ev": 5.35, "below_conduction_edge_in_hse06_ev": -0.2, "above_valence_edge_in_r2scan_ev": 4.32, "notes_on_hse06": ["Here it lies above the conduction edge, so charge −1 is at best metastable."]}, {"charges": "−1/−2", "above_valence_edge_in_hse06_ev": 4.98, "below_conduction_edge_in_hse06_ev": 0.17, "above_valence_edge_in_r2scan_ev": 3.81, "notes_on_hse06": ["Here neither charge is the lowest anywhere in the gap."]}, {"charges": "+2/0", "above_valence_edge_in_hse06_ev": 2.65, "below_conduction_edge_in_hse06_ev": 2.5, "above_valence_edge_in_r2scan_ev": 1.75}, {"charges": "0/−2", "above_valence_edge_in_hse06_ev": 5.16, "below_conduction_edge_in_hse06_ev": -0.01, "above_valence_edge_in_r2scan_ev": 4.06, "notes_on_hse06": ["Here it lies above the conduction edge, so charge −2 is at best metastable."]}], "vertical_levels": [{"from_charge": "+1", "to_charge": "+2", "above_valence_edge_in_hse06_ev": -0.48, "below_conduction_edge_in_hse06_ev": 5.63, "notes_on_hse06": ["Here it lies within the valence band."]}, {"from_charge": "+1", "to_charge": "0", "above_valence_edge_in_hse06_ev": 3.3, "below_conduction_edge_in_hse06_ev": 1.85}, {"from_charge": "0", "to_charge": "+1", "above_valence_edge_in_hse06_ev": 1.07, "below_conduction_edge_in_hse06_ev": 4.08}, {"from_charge": "−1", "to_charge": "0", "above_valence_edge_in_hse06_ev": 1.9, "below_conduction_edge_in_hse06_ev": 3.25}, {"from_charge": "−1", "to_charge": "−2", "above_valence_edge_in_hse06_ev": 6.59, "below_conduction_edge_in_hse06_ev": -1.44, "notes_on_hse06": ["Here it lies within the conduction band."]}, {"from_charge": "−2", "to_charge": "−1", "above_valence_edge_in_hse06_ev": 3.45, "below_conduction_edge_in_hse06_ev": 1.7}], "u_by_charge_in_hse06_ev": {"+1": -1.03, "0": 3.22, "−1": -0.37}, "states_in_hse06": [{"charge": "+2", "unpaired_electrons": 0, "carriers": "on or beside the defect", "lowest_of_the_charges_tried_at_fermi_levels": "below 2.65 eV", "formation_energy_in_r2scan_ev": -1.17, "correction_included_in_hse06_ev": 0.98, "bonds_of_the_added_C": "O at 1.12 Å", "other_minima": [{"uncorrected_energy_over_this_in_hse06_ev": 0.25, "unpaired_electrons": 0}], "unpaired_electrons_tried_in_either_method": [0, 2], "starts": {"HSE06": 2, "r²SCAN": 19}, "largest_force_ev_per_angstrom": 0.008, "relaxed_positions_of_atoms_that_moved_over_0.15_angstrom": {"Ge1": [6.53, 5.54, 2.91], "Ge2": [10.25, 6.29, 10.25], "Ge3": [8.95, 4.22, 6.52], "Ge4": [8.7, 0.88, 2.01], "Ge5": [1.16, 6.88, 9.77], "Ge6": [4.32, 7.62, 7.04], "Ge7": [0.89, 2.23, 8.32], "Ge8": [7.3, 1.54, 9.38], "Ge9": [1.74, 2.35, 1.62], "Ge10": [11.17, 4.13, 1.54], "Ge11": [10.37, 9.79, 6.06], "Ge12": [10.97, 9.12, 2.84], "Ge13": [4.82, -0.1, 9.81], "Ge14": [6.26, 3.25, 7.62], "Ge15": [2.95, 2.55, 10.62], "Ge16": [10.32, 1.37, 6.86], "Ge17": [7.93, 9.65, 2.48], "Ge18": [10.3, 2.84, 4.14], "Ge19": [2.62, -0.13, 7.91], "Ge20": [8.64, 5.85, 0.75], "Ge21": [9.32, 3.34, 10.93], "Ge22": [9.12, 7.23, 7.57], "Ge23": [11.98, 11.5, 0.94], "Ge25": [1.45, 9.91, 10.42], "Ge26": [5.88, 9.11, 11.61], "Ge29": [0.85, 4.99, 6.99], "Ge30": [4.2, 3.32, 3.31], "Ge31": [5.91, 7.99, 4.46], "Ge35": [3.87, 4.49, 6.22], "Ge36": [3.26, 7.91, 0.07], "O37": [11.63, 7.51, 3.06], "O38": [10.97, 1.72, 5.27], "O39": [2.37, 1.58, 7.65], "O40": [7.13, 9.04, 3.89], "O42": [2.68, 6.98, 1.43], "O43": [9.28, 2.7, 7.33], "O44": [4.98, 7.98, 0.31], "O46": [9.92, 0.19, 1.03], "O47": [4.66, 3.61, 4.94], "O48": [9.35, 4.11, 4.85], "O49": [7.48, 6.92, 8.03], "O50": [0.03, 3.57, 7.56], "O51": [7.29, 6.51, 1.65], "O52": [2.73, 6.8, 10.51], "O53": [8.17, 4.31, -0.01], "O54": [6.63, 6.35, 4.42], "O55": [0.04, 6.12, 10.88], "O56": [4.64, 3.79, 7.62], "O57": [0.74, 8.56, 9.58], "O58": [7.21, 4.37, 6.75], "O59": [8.84, 1.91, 10.05], "O60": [10.51, 2.97, 0.37], "O61": [4.82, 10.33, 10.95], "O62": [4.64, 10.93, 8.04], "O63": [7.53, 1.63, 0.92], "O64": [2.31, 5.81, 3.85], "O65": [4.57, 7.84, 3.34], "O66": [0.75, 0.95, 1.95], "O67": [0.16, 5.96, 5.71], "O68": [4.85, 7.38, 8.66], "O69": [9.2, 8.56, 6.46], "O70": [6.81, 1.59, 7.68], "O71": [6.57, 0.13, 10.0], "O72": [2.58, 2.82, 3.1], "O73": [0.25, 9.72, 2.07], "O74": [10.11, 5.51, 1.64], "O75": [6.96, 9.88, 1.07], "O76": [2.29, 10.97, 9.32], "O77": [2.77, 8.3, 7.38], "O78": [11.51, 3.61, 3.17], "O79": [10.14, 7.45, 8.95], "O80": [6.2, 5.77, 10.42], "O81": [3.72, 4.11, 10.32], "O82": [9.83, 11.34, 6.69], "O83": [4.21, 1.52, 9.97], "O84": [1.31, 6.03, 8.28], "O85": [12.17, 11.25, 11.08], "O87": [10.63, 9.95, 4.35], "O88": [2.96, 2.09, 0.41], "O89": [4.18, 6.18, 6.06], "O90": [6.49, 3.25, 9.49], "O91": [0.94, 3.84, 1.12], "O92": [9.0, 6.8, 11.36], "O93": [8.29, 11.28, 2.94], "O94": [11.89, 9.34, 6.79], "O95": [5.6, 3.73, 0.36], "O96": [11.57, 1.29, 8.07], "O97": [9.21, 2.18, 3.0], "O98": [4.4, 0.54, 4.98], "O99": [4.69, 5.12, 2.68], "O100": [6.88, 8.51, 10.31], "O102": [2.21, 4.15, 6.3], "O103": [1.35, 2.67, 9.94], "O104": [5.26, 2.21, 2.54], "O105": [2.38, 9.31, 11.79], "O106": [9.96, 4.58, 9.88], "O107": [7.24, 4.0, 2.72], "O108": [9.71, 5.69, 6.99], "C109": [4.77, 11.06, 4.29]}}, {"charge": "+1", "unpaired_electrons": 1, "carriers": "on or beside the defect", "formation_energy_in_r2scan_ev": 1.0, "correction_included_in_hse06_ev": 0.38, "bonds_of_the_added_C": "O at 1.15, Ge at 2.13, Ge at 2.17 Å", "atoms_with_most_spin": [{"atom": "O98", "spin": 0.35, "from_the_added_atom_angstrom": 1.2, "bonds": "C at 1.15 Å"}, {"atom": "C109", "spin": 0.19}, {"atom": "Ge14", "spin": 0.12, "from_the_added_atom_angstrom": 2.2, "bonds": "O at 1.72, O at 1.72, O at 1.73, C at 2.17 Å"}, {"atom": "Ge30", "spin": 0.12, "from_the_added_atom_angstrom": 2.1, "bonds": "O at 1.71, O at 1.71, O at 1.73, C at 2.13 Å"}], "unpaired_electrons_tried_in_either_method": [1], "starts": {"HSE06": 1, "r²SCAN": 19}, "largest_force_ev_per_angstrom": 0.018, "relaxed_positions_of_atoms_that_moved_over_0.15_angstrom": {"Ge9": [1.86, 2.02, 1.59], "Ge14": [6.1, 2.55, 6.51], "Ge30": [4.25, 2.29, 3.57], "O46": [9.97, 0.18, 1.52], "O47": [4.42, 3.86, 4.29], "O56": [4.72, 3.45, 7.02], "O72": [2.63, 1.9, 3.18], "O78": [11.56, 3.08, 3.08], "O89": [4.09, 6.11, 5.84], "O91": [1.07, 3.56, 1.26], "O97": [8.99, 2.09, 3.57], "O98": [5.01, 0.04, 5.36], "C109": [5.44, 12.68, 5.01]}}, {"charge": "0", "unpaired_electrons": 0, "carriers": "on or beside the defect", "lowest_of_the_charges_tried_at_fermi_levels": "above 2.65 eV", "formation_energy_in_r2scan_ev": 2.33, "bonds_of_the_added_C": "O at 1.18, Ge at 2.00, Ge at 2.04 Å", "unpaired_electrons_tried_in_either_method": [0, 2], "starts": {"HSE06": 1, "r²SCAN": 26}, "largest_force_ev_per_angstrom": 0.016, "relaxed_positions_of_atoms_that_moved_over_0.15_angstrom": {"Ge4": [8.65, 1.01, 2.19], "Ge9": [1.85, 2.03, 1.58], "Ge14": [6.06, 2.4, 6.39], "Ge23": [11.85, 11.25, 0.88], "Ge30": [4.2, 2.12, 3.69], "O46": [9.87, 0.16, 1.36], "O47": [4.38, 3.79, 4.26], "O56": [4.83, 3.5, 7.04], "O60": [10.46, 2.76, 0.44], "O63": [7.71, 1.86, 1.0], "O66": [0.83, 0.64, 1.47], "O70": [6.83, 1.44, 7.62], "O72": [2.57, 1.87, 3.15], "O77": [2.93, 8.21, 7.36], "O78": [11.59, 3.16, 3.1], "O85": [11.65, 10.72, 11.0], "O88": [3.11, 2.12, 0.39], "O89": [4.08, 6.09, 5.81], "O91": [1.06, 3.57, 1.21], "O95": [5.58, 3.61, 0.22], "O96": [11.36, 1.47, 8.34], "O97": [9.04, 2.12, 3.45], "O98": [4.96, -0.05, 5.44], "C109": [5.37, 12.61, 5.04]}}, {"charge": "−1", "unpaired_electrons": 1, "carriers": "on or beside the defect", "formation_energy_in_r2scan_ev": 6.65, "correction_included_in_hse06_ev": 0.1, "bonds_of_the_added_C": "O at 1.34, Ge at 1.91, Ge at 1.94 Å", "atoms_with_most_spin": [{"atom": "C109", "spin": 0.75}, {"atom": "O98", "spin": 0.12, "from_the_added_atom_angstrom": 1.3, "bonds": "C at 1.34, Ge at 1.79 Å"}], "unpaired_electrons_tried_in_either_method": [1, 3], "starts": {"HSE06": 1, "r²SCAN": 19}, "largest_force_ev_per_angstrom": 0.006, "relaxed_positions_of_atoms_that_moved_over_0.15_angstrom": {"Ge1": [6.5, 5.65, 2.75], "Ge2": [10.44, 6.09, 10.16], "Ge3": [8.9, 4.09, 6.18], "Ge4": [8.67, 0.92, 1.88], "Ge5": [1.45, 6.85, 9.86], "Ge6": [4.47, 7.61, 7.0], "Ge7": [0.93, 2.17, 8.22], "Ge8": [6.93, 1.54, 9.56], "Ge9": [1.74, 2.01, 1.58], "Ge10": [11.28, 3.95, 1.38], "Ge12": [10.85, 8.99, 2.89], "Ge13": [4.25, -0.21, 9.66], "Ge14": [6.26, 2.52, 6.74], "Ge15": [2.83, 2.43, 10.62], "Ge16": [10.33, 1.32, 6.78], "Ge18": [10.48, 2.69, 3.99], "Ge19": [3.26, 0.33, 6.75], "Ge20": [8.83, 5.81, 0.69], "Ge23": [11.82, 11.29, 0.75], "Ge24": [6.33, 7.02, 9.48], "Ge25": [1.67, 9.95, 10.42], "Ge26": [5.9, 9.16, 11.58], "Ge27": [5.27, 4.11, 10.71], "Ge28": [6.3, 2.82, 1.7], "Ge30": [4.04, 2.18, 3.84], "Ge31": [5.94, 8.05, 4.48], "Ge32": [1.74, 9.23, 6.17], "Ge34": [3.55, 6.72, 2.99], "Ge35": [4.06, 4.42, 6.02], "Ge36": [3.31, 8.08, 0.32], "O37": [11.49, 7.38, 3.18], "O38": [11.02, 1.53, 5.16], "O39": [2.36, 1.71, 7.37], "O40": [6.84, 9.3, 3.71], "O41": [5.72, 8.49, 6.15], "O42": [2.58, 7.34, 1.71], "O43": [9.41, 2.75, 7.18], "O44": [5.01, 8.23, 0.66], "O45": [2.36, 10.8, 5.88], "O46": [9.77, 0.12, 0.83], "O47": [4.45, 3.81, 4.44], "O48": [9.74, 4.09, 4.68], "O49": [7.52, 6.72, 8.26], "O50": [0.17, 3.65, 7.57], "O51": [7.54, 6.51, 1.61], "O52": [2.91, 6.84, 10.81], "O54": [6.76, 6.51, 4.25], "O55": [0.21, 6.03, 10.81], "O56": [4.85, 3.42, 7.23], "O57": [1.1, 8.53, 9.55], "O58": [7.2, 3.77, 5.97], "O59": [8.6, 1.79, 10.12], "O60": [10.48, 2.83, 0.28], "O61": [4.69, 10.01, 10.7], "O62": [4.63, 11.01, 7.74], "O63": [7.43, 1.73, 0.95], "O64": [2.32, 5.88, 3.92], "O65": [4.31, 8.02, 3.86], "O66": [0.59, 0.7, 1.79], "O68": [4.85, 7.46, 8.67], "O70": [7.08, 1.48, 7.82], "O71": [6.12, 0.11, 10.03], "O72": [2.46, 2.13, 3.15], "O73": [0.02, 9.56, 1.97], "O74": [10.33, 5.39, 1.51], "O75": [7.08, 10.09, 0.9], "O76": [2.66, 11.02, 9.52], "O77": [2.87, 8.26, 7.07], "O78": [11.7, 3.38, 2.99], "O79": [10.36, 7.07, 8.73], "O80": [5.91, 5.72, 10.56], "O81": [3.54, 4.03, 10.44], "O82": [9.81, 11.31, 6.66], "O83": [4.04, 1.53, 9.79], "O84": [1.73, 5.94, 8.41], "O85": [12.06, 11.01, 10.89], "O86": [1.5, 8.44, 4.64], "O87": [10.52, 9.81, 4.4], "O88": [2.91, 1.75, 0.32], "O89": [4.52, 6.08, 6.14], "O90": [6.34, 3.19, 9.71], "O91": [1.07, 3.55, 1.0], "O92": [9.24, 6.72, 11.27], "O93": [8.39, 11.31, 2.9], "O94": [12.04, 9.56, 6.8], "O95": [5.41, 3.69, 0.52], "O96": [11.6, 1.25, 7.96], "O97": [9.29, 2.16, 2.88], "O98": [5.71, 1.24, 5.6], "O99": [4.81, 5.72, 2.33], "O100": [6.93, 8.3, 10.47], "O101": [9.27, 8.71, 2.17], "O102": [2.37, 4.25, 6.23], "O103": [1.25, 2.52, 9.89], "O104": [5.22, 1.82, 2.6], "O105": [2.32, 9.41, 11.97], "O106": [10.07, 4.39, 9.87], "O107": [7.05, 4.01, 2.77], "O108": [9.32, 5.7, 6.59], "C109": [4.74, 12.56, 5.19]}}, {"charge": "−2", "unpaired_electrons": 0, "carriers": "on or beside the defect", "formation_energy_in_r2scan_ev": 10.46, "correction_included_in_hse06_ev": 0.72, "bonds_of_the_added_C": "O at 1.15, Ge at 2.19, Ge at 2.39 Å", "unpaired_electrons_tried_in_either_method": [0, 2], "starts": {"HSE06": 1, "r²SCAN": 24}, "largest_force_ev_per_angstrom": 0.02, "relaxed_positions_of_atoms_that_moved_over_0.15_angstrom": {"Ge1": [6.62, 5.78, 2.44], "Ge2": [10.77, 6.05, 10.1], "Ge3": [8.84, 4.32, 6.03], "Ge5": [1.74, 6.67, 9.69], "Ge6": [4.3, 7.33, 6.89], "Ge8": [7.01, 2.07, 8.95], "Ge9": [1.95, 1.84, 1.75], "Ge10": [11.3, 3.64, 1.42], "Ge11": [10.36, 9.95, 6.38], "Ge12": [10.79, 9.16, 3.22], "Ge14": [6.26, 2.44, 5.69], "Ge16": [10.25, 1.6, 7.1], "Ge19": [2.39, -0.11, 8.21], "Ge21": [9.37, 3.27, 10.73], "Ge23": [11.86, 11.16, 1.02], "Ge25": [1.25, 9.64, 10.51], "Ge29": [1.3, 4.96, 6.96], "Ge30": [4.44, 0.6, 2.87], "Ge31": [5.66, 7.89, 4.26], "Ge34": [3.56, 6.14, 2.81], "Ge35": [3.75, 4.39, 5.34], "Ge36": [3.33, 7.91, 0.29], "O37": [11.28, 7.54, 3.6], "O40": [6.49, 9.17, 3.45], "O41": [5.48, 8.24, 5.96], "O42": [2.64, 6.81, 1.41], "O43": [9.29, 3.05, 7.18], "O45": [2.17, 10.72, 6.54], "O46": [9.92, 0.19, 1.55], "O47": [4.14, 4.64, 3.67], "O48": [10.06, 4.22, 4.77], "O49": [7.92, 6.94, 8.86], "O50": [0.25, 3.83, 7.77], "O51": [7.86, 6.65, 1.51], "O52": [3.23, 7.01, 10.53], "O53": [8.41, 4.48, -0.23], "O54": [6.68, 6.48, 4.04], "O56": [4.77, 3.33, 6.21], "O57": [0.99, 8.25, 9.5], "O58": [7.24, 3.99, 5.56], "O59": [8.61, 2.12, 9.71], "O60": [10.59, 2.73, 0.1], "O61": [4.97, 10.84, 11.23], "O64": [1.93, 5.83, 3.61], "O65": [4.09, 7.64, 3.61], "O66": [0.91, 0.49, 1.32], "O67": [0.45, 6.19, 6.08], "O69": [9.18, 8.77, 6.92], "O70": [6.87, 1.75, 7.28], "O71": [6.47, 0.59, 9.73], "O72": [2.81, 1.52, 3.2], "O73": [0.16, 9.56, 2.37], "O76": [1.83, 10.95, 9.51], "O78": [11.37, 2.61, 2.85], "O79": [10.62, 6.96, 8.62], "O81": [3.66, 4.26, 10.62], "O82": [9.85, 11.51, 7.0], "O84": [2.15, 5.75, 8.29], "O85": [11.64, 10.43, 11.19], "O86": [1.59, 8.45, 4.87], "O87": [10.41, 10.12, 4.64], "O88": [3.18, 1.98, 0.51], "O89": [3.65, 6.05, 5.96], "O90": [6.25, 3.61, 9.29], "O92": [9.78, 6.71, 11.39], "O95": [5.77, 3.33, 0.14], "O97": [8.95, 1.81, 3.85], "O98": [5.01, -0.29, 5.79], "O99": [5.06, 5.89, 1.71], "O100": [6.12, 8.68, 10.01], "O101": [9.29, 8.86, 2.39], "O102": [2.14, 3.91, 5.86], "O104": [5.46, 2.11, 2.75], "O105": [2.26, 9.22, 11.88], "O106": [10.35, 4.38, 9.8], "O107": [7.29, 4.19, 2.46], "O108": [9.0, 5.99, 6.48], "C109": [5.38, 12.01, 4.8]}}]}